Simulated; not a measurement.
{"formula": "Au6GaGe2", "space_group": "C2/m", "property": "relaxed structure and formation energy", "method": {"name": "r²SCAN", "program": "dft", "known_error": "On alloys and other crystals with few anions or none in our tests, it missed measured formation enthalpies by 0.05 eV per atom and volumes by 1.5% on average. Its competing phases and elements may have used any of our builds. Put on one zero, their energies agreed within 0.13 meV per atom in nine of ten, but about one magnetic run in fifty ended in another state."}, "notes": ["A learned potential took the relaxation's first steps, and DFT finished it. No distortion of lower symmetry was looked for, except any that an order of spins or orbitals brings, so the crystal may be unstable against one.", "The values with spin–orbit coupling rest on a further run, with no atom moved. All the others leave it out.", "The hull is built from a list of measured and predicted phases of these elements, in the same method. Most of those were relaxed by a learned potential and then loosely by DFT, which in a few left the potential's cell as it was.", "In our tests the cohesive energies of 22 transition metals missed by 0.4 eV per atom on average, and a compound carries its elements' errors in proportion.", "The states at the Fermi level are averaged over about 0.1 eV.", "A label such as Au1 counts that element's sites, in the structure's order.", "The formation energy is relative to fcc Au, α-Ga and diamond Ge.", "Our list of phases has no other structure of this formula, so none was compared."], "values": {"formation_energy_eV_per_atom": 0.052, "energy_above_hull_meV_per_atom": 104, "cohesive_energy_eV_per_atom": 3.41, "band_gap_eV": 0.0, "states_at_fermi_level_per_eV_per_atom": 0.37, "unenhanced_sommerfeld_coefficient_mJ_per_K2_per_mol_of_atoms": 0.86, "density_g_per_cm3": 13.06, "volume_Å3_per_atom": 19.73, "magnetic_order": "none", "formation_energy_with_spin_orbit_eV_per_atom": 0.046, "band_gap_with_spin_orbit_eV": 0.0, "states_at_fermi_level_with_spin_orbit_per_eV_per_atom": 0.38, "dimensions_of_bonding": 3, "is_polar": false, "nearest_neighbours_Å": {"Au–Ge": 2.59, "Au–Ga": 2.62}, "neighbours": {"Au1": "1 Ga at 2.62 Å and 7 Au at 2.79 to 2.86 Å", "Au2": "3 Ge (1 at 2.59 and 2 at 2.62 Å) and 5 Au (3 at 2.85, 1 at 2.86 and 1 at 2.98 Å)", "Au3": "2 Ga at 2.67 Å, 2 Ge at 2.69 Å and 4 Au (2 at 2.83, 1 at 2.85 and 1 at 2.98 Å)", "Ga": "6 Au (2 at 2.62 and 4 at 2.67 Å) and 2 Ge at 2.72 Å", "Ge": "5 Au (1 at 2.59, 2 at 2.62 and 2 at 2.69 Å) and 1 Ga at 2.72 Å"}, "shortest_distances_of_other_pairs_Å": {"Ge–Ge": 3.23, "Ga–Ga": 3.88}, "lowest_mixture_of_other_formulas": [{"formula": "Au", "share_of_atoms": 0.5}, {"formula": "Au3Ga2", "space_group": "Pnma", "share_of_atoms": 0.278, "formation_energy_eV_per_atom": -0.187, "structure_is_from": "Alexandria"}, {"formula": "Ge", "share_of_atoms": 0.222}], "energy_above_that_mixture_meV_per_atom": 104}, "structure": {"cell": {"a": 13.783, "b": 3.879, "c": 7.414, "beta": 116.41}, "sites": [["Au", "4i", 0.1689, 0, 0.9265], ["Au", "4i", 0.3196, 0, 0.3447], ["Au", "4i", 0.4962, 0, 0.2442], ["Ga", "2a", 0, 0, 0], ["Ge", "4i", 0.1459, 0, 0.3958]], "relaxed_in": "r²SCAN", "before_relaxation": {"source": "a calculated one from the Alexandria database", "space_group": "C2/m", "cell": {"a": 14.032, "b": 3.896, "c": 7.546, "beta": 116.54}, "sites": [["Au", "4i", 0.1681, 0, 0.9293], ["Au", "4i", 0.3205, 0, 0.3419], ["Au", "4i", 0.4981, 0, 0.2483], ["Ga", "2a", 0, 0, 0], ["Ge", "4i", 0.1494, 0, 0.3971]]}}, "notes_on_the_results": {"notes": ["No lower state came from starting with parallel or opposed spins."]}, "run_times": {"relaxation_and_ground_state": ["The learned potential PET-MAD, first guess at the structure, which DFT may not use (9 atoms): 11 s on 4 vCPUs (AMD EPYC).", "r²SCAN single point, 5 runs (9 atoms): from 10 s (200 k-points, light settings) to 15 s (60 k-points, spin-polarised) on 4 vCPUs (Intel Xeon), summing to 61 s.", "r²SCAN single point, 9 runs: from 4 s to 22 s (both of those: 9 atoms, 200 k-points, spin-polarised, light settings) on 16 vCPUs, summing to 2.0 min.", "r²SCAN relaxation, 2 runs (9 atoms): 27 s (200 k-points, 8 steps) and 27 s (560 k-points, 4 steps) on 16 vCPUs (Intel Xeon).", "r²SCAN single point with band energies (9 atoms, 288 k-points, bands at 386 k-points): 21 s on 16 vCPUs (Intel Xeon).", "r²SCAN single point with density of states (9 atoms, 108 k-points, 864-point k-mesh for the density of states): 8 s on 16 vCPUs (Intel Xeon).", "r²SCAN+SOC single point with density of states (9 atoms, 108 k-points, 864-point k-mesh for the density of states): 36 s on 16 vCPUs (Intel Xeon).", "Together these used 69 vCPU-minutes."]}}